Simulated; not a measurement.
{"material": "amorphous SiO₂/largely crystalline HfO₂ with an oxide layer of 75% Nb and 25% Li", "family": "dipole layers between amorphous silica and largely crystalline hafnia", "design": {"dopant": "Li", "codopant": "Nb", "share": 75}, "added_cations_1e14_per_cm2": {"Li": 1.81, "Nb": 5.44}, "method": "Learned potentials made this structure. NEP89 quenched the two films, and PET-MAD relaxed them, and then, with every mass set to 25 u, melted the middle of the stack at 5000 K, held it at 3200 K for 4.5 ps, cooled it to 1400 K in 9 ps and then to 100 K, and relaxed it. r²SCAN at 500 eV (PAW, Γ point, dipole correction) then relaxed it for up to 12 steps, towards 0.12 eV/Å. Atoms tagged 0 stayed where the potentials put them, and those tagged 2 moved as one body. The undoped stacks' and crystalline oxides' values were calculated beforehand in the DFT code, with the same PAW files. A threshold shift is the vacuum step of a blank, which is the same stack with a layer of HfO₂, less this stack's.", "check_against_measurements": "This method missed its check: for six elements, differences between mean shifts were 0.32 V off, where 0.25 was allowed and predicting no change gives 0.44. That supports a large change's direction, and not its size. The other quantities are unchecked. No measured shift was compared for Li. No measured shift was compared for Nb.", "limits": "There is no silicon channel, gate metal or fixed charge, and the layer was put at the interface by hand. The potentials have no explicit long-range electrostatics. PET-MAD's energies favour large dipoles more than r²SCAN's do, so it probably exaggerates differences between layers. The slab's free faces can set its gap. The melt's height is fixed by an assumed volume for each oxide, which the added thickness mostly repeats.", "note": "This is one small glass. Its step scatters from glass to glass by 0.6 to 1.2 V, depending on the layer, so only the mean of many is a prediction. A state's shares are as the DFT code divides it among the atoms, and another division would give other shares.", "zero_of_the_shifts": "The blank only adds HfO₂ to HfO₂, which should shift nothing, yet its vacuum step lies 0.26 ± 0.05 V from that of the stack with no layer, for an unknown cause. So the zero of these shifts is unsure by about that much, and those from the blank were mostly more negative than the measured ones.", "threshold_shift_of_all_cells_V": {"mean": -0.38, "standard_error": 0.066, "cells": 128, "mean_from_the_stack_with_no_layer": -0.116}, "r2SCAN": {"vacuum_step_hafnia_less_silica_eV": -1.326, "slab_gap_eV": 3.389, "highest_filled_state_shares": {"Si": 0.04, "O": 0.93, "Hf": 0.0, "Nb": 0.0, "Li": 0.03}, "lowest_empty_state_shares": {"Si": 0.0, "O": 0.31, "Hf": 0.03, "Nb": 0.65, "Li": 0.0}, "threshold_shift_V": -0.695, "largest_force_left_eV_per_angstrom": 0.103, "dopants": {"Li": {"effective_coordination_number": 2.35, "oxygen_bond_angstrom": 1.926, "share_of_its_oxygens_on_Si": 0.25, "share_of_its_oxygens_on_Hf": 0.25}, "Nb": {"effective_coordination_number": 4.43, "oxygen_bond_angstrom": 1.909, "share_of_its_oxygens_on_Si": 0.21, "share_of_its_oxygens_on_Hf": 0.58}}, "Si_O_Si_bridges": 45, "oxygens_on_one_Si": 6, "O_O_bonds": 0}, "structure_from_the_learned_potentials": {"cell_angstrom": [10.5, 10.5, 29.0], "elements": "Si O O Si O O Si O O O O O O O O O O O Si Si O Si O O O O Si Si O O Si O O Si Si O Si O Si Si O O O O Si Si O O O O O O O Si Si O O O Si Si Si O O Si O O O Si O O O Si O Hf Hf O Hf O O O Hf O O Hf O O O O O O Hf Hf Hf O O O O Hf O Hf Hf O O Hf Hf O O Hf O Hf Hf O Hf O Hf O Hf O O O O O Hf O O Hf O O O Hf O O O O O O O O O O O Hf O Hf O Nb O O O O O O Li Nb O Nb Nb O O O O Li O Nb Nb O O O", "tags": "110110010111001001101111011001000100010100000111100100100011011010001010111222122112212221121211222211121221122221121111221122121121211221221112111111111111111111111111", "positions_angstrom": [[3.948, 9.811, 11.355], [3.572, 6.563, 9.831], [6.627, 9.704, 5.343], [9.284, 1.954, 11.595], [8.717, 7.96, 13.921], [6.718, 4.893, 7.537], [4.509, 2.993, 8.25], [5.871, 2.976, 9.16], [7.6, 8.615, 7.635], [10.458, 0.81, 11.733], [4.616, 5.889, 12.376], [6.8, 9.872, 10.028], [5.556, 5.339, 5.2], [1.045, 4.351, 5.86], [4.05, 9.726, 9.754], [8.348, 3.036, 8.2], [1.243, 9.675, 5.474], [7.711, 4.795, 10.012], [0.794, 6.229, 10.945], [0.204, 8.68, 6.25], [3.887, 8.296, 11.87], [6.836, 0.13, 11.476], [2.569, 0.042, 11.742], [0.97, 7.61, 10.078], [4.457, 6.346, 7.319], [7.425, 3.578, 19.605], [3.587, 6.711, 11.488], [7.862, 9.688, 6.42], [9.864, 2.401, 6.163], [1.061, 4.854, 10.132], [4.021, 10.445, 8.359], [7.293, 3.114, 5.752], [2.915, 6.08, 5.226], [0.79, 3.299, 9.818], [3.371, 5.82, 8.382], [4.822, 3.277, 6.67], [7.117, 3.914, 8.78], [9.246, 2.743, 13.012], [1.555, 5.878, 6.116], [8.544, 6.189, 10.066], [3.652, 4.265, 8.799], [3.831, 10.454, 5.239], [1.917, 5.953, 7.697], [3.85, 1.557, 8.449], [6.113, 4.17, 6.198], [1.53, 1.256, 11.857], [7.348, 7.311, 10.06], [9.656, 6.171, 11.297], [5.245, 0.2, 11.86], [1.891, 1.73, 6.092], [5.171, 9.845, 7.378], [1.813, 2.346, 10.669], [8.015, 0.734, 6.908], [0.844, 2.901, 6.596], [7.605, 9.128, 14.116], [9.223, 9.119, 5.742], [2.683, 10.059, 7.524], [0.941, 3.118, 8.21], [10.295, 8.066, 9.093], [7.67, 8.731, 9.297], [2.395, 0.167, 6.037], [2.015, 6.373, 11.994], [7.582, 9.933, 12.731], [8.362, 2.306, 6.729], [9.2, 9.057, 9.763], [4.749, 7.971, 5.32], [0.517, 7.113, 5.858], [4.431, 6.442, 5.705], [9.469, 6.651, 8.773], [0.293, 8.938, 7.857], [9.816, 2.918, 10.402], [5.069, 9.499, 5.779], [2.158, 0.637, 16.2], [6.167, 1.953, 19.547], [8.604, 0.347, 17.529], [3.622, 9.083, 21.981], [4.739, 7.334, 22.27], [6.104, 0.332, 23.742], [2.164, 0.63, 19.212], [3.62, 5.588, 21.982], [4.737, 0.333, 22.267], [2.223, 7.269, 19.879], [9.833, 1.953, 18.277], [7.403, 9.077, 23.371], [3.622, 2.086, 21.98], [10.206, 7.324, 19.882], [8.872, 5.58, 21.982], [6.148, 2.078, 21.784], [8.547, 0.327, 23.792], [7.792, 5.122, 13.935], [8.7, 7.526, 18.366], [2.154, 9.082, 23.374], [1.163, 5.524, 19.604], [3.298, 3.835, 23.794], [2.683, 5.676, 15.133], [4.968, 3.784, 20.064], [8.547, 3.826, 23.791], [4.737, 3.836, 22.268], [8.552, 7.329, 23.798], [7.399, 2.077, 23.368], [3.405, 0.121, 17.752], [4.646, 7.57, 16.416], [2.316, 8.887, 17.98], [2.151, 2.084, 23.37], [3.733, 7.362, 18.469], [0.855, 3.834, 23.744], [8.874, 9.077, 21.981], [0.938, 9.069, 19.538], [9.376, 1.352, 15.785], [9.991, 7.329, 22.273], [9.987, 3.829, 22.268], [0.902, 9.072, 21.79], [7.402, 5.578, 23.371], [9.905, 9.267, 18.081], [6.274, 9.242, 19.739], [3.303, 7.336, 23.8], [0.816, 2.023, 19.711], [7.442, 7.529, 19.895], [4.047, 2.221, 14.897], [5.016, 0.348, 20.212], [6.15, 9.075, 21.786], [6.11, 7.329, 23.744], [3.85, 3.98, 18.246], [2.463, 3.379, 16.757], [6.105, 3.832, 23.742], [2.151, 5.584, 23.374], [10.389, 0.256, 20.242], [0.898, 2.077, 21.786], [5.007, 5.683, 18.358], [8.998, 3.882, 18.324], [6.149, 5.579, 21.786], [2.196, 3.69, 19.517], [0.9, 5.578, 21.788], [10.198, 3.895, 20.107], [7.025, 2.394, 14.777], [3.298, 0.335, 23.792], [8.871, 2.076, 21.978], [7.286, 9.069, 17.836], [0.86, 7.328, 23.749], [0.856, 0.334, 23.743], [7.544, 0.391, 19.507], [6.424, 5.538, 19.729], [4.954, 7.415, 20.154], [9.988, 0.328, 22.268], [5.046, 0.083, 16.195], [5.673, 2.192, 16.05], [7.895, 7.098, 16.429], [4.514, 1.932, 18.101], [0.615, 3.466, 15.174], [0.01, 6.1, 15.27], [2.522, 5.701, 17.858], [6.148, 8.426, 14.432], [4.196, 6.436, 14.271], [1.41, 5.058, 16.149], [7.052, 1.769, 17.466], [8.933, 2.856, 14.9], [8.694, 6.342, 14.927], [5.279, 3.846, 16.61], [0.061, 5.253, 17.91], [8.02, 5.634, 18.5], [4.833, 9.185, 18.273], [6.291, 5.208, 12.656], [1.745, 1.843, 13.353], [2.208, 2.154, 15.173], [5.919, 8.884, 16.32], [7.766, 1.455, 11.253], [8.709, 4.123, 16.282], [7.755, 9.908, 15.556]]}, "structure_after_r2SCAN": {"cell_angstrom": [10.5, 10.5, 29.0], "elements": "Si O O Si O O Si O O O O O O O O O O O Si Si O Si O O O O Si Si O O Si O O Si Si O Si O Si Si O O O O Si Si O O O O O O O Si Si O O O Si Si Si O O Si O O O Si O O O Si O Hf Hf O Hf O O O Hf O O Hf O O O O O O Hf Hf Hf O O O O Hf O Hf Hf O O Hf Hf O O Hf O Hf Hf O Hf O Hf O Hf O O O O O Hf O O Hf O O O Hf O O O O O O O O O O O Hf O Hf O Nb O O O O O O Li Nb O Nb Nb O O O O Li O Nb Nb O O O", "tags": "110110010111001001101111011001000100010100000111100100100011011010001010111222122112212221121211222211121221122221121111221122121121211221221112111111111111111111111111", "positions_angstrom": [[3.855, 9.793, 11.304], [3.534, 6.565, 9.831], [6.627, 9.704, 5.343], [9.159, 1.922, 11.42], [8.42, 7.887, 13.688], [6.718, 4.893, 7.537], [4.509, 2.993, 8.25], [5.868, 2.981, 9.157], [7.6, 8.615, 7.635], [10.296, 0.74, 11.475], [4.49, 5.858, 12.391], [6.704, 9.846, 9.964], [5.556, 5.339, 5.2], [1.045, 4.351, 5.86], [4.008, 9.664, 9.715], [8.348, 3.036, 8.2], [1.243, 9.675, 5.474], [7.68, 4.8, 10.013], [0.748, 6.239, 10.934], [0.204, 8.68, 6.25], [3.822, 8.297, 11.862], [6.71, 0.172, 11.367], [2.437, -0.015, 11.613], [0.923, 7.622, 10.071], [4.457, 6.346, 7.319], [7.041, 3.506, 19.374], [3.513, 6.717, 11.488], [7.862, 9.688, 6.42], [9.864, 2.401, 6.163], [1.039, 4.867, 10.127], [4.021, 10.445, 8.359], [7.293, 3.114, 5.752], [2.915, 6.08, 5.226], [0.749, 3.32, 9.802], [3.371, 5.82, 8.382], [4.822, 3.277, 6.67], [7.117, 3.914, 8.78], [9.064, 2.633, 12.867], [1.555, 5.878, 6.116], [8.51, 6.194, 10.067], [3.652, 4.265, 8.799], [3.831, 10.454, 5.239], [1.917, 5.953, 7.697], [3.85, 1.557, 8.449], [6.113, 4.17, 6.198], [1.36, 1.164, 11.711], [7.315, 7.31, 10.059], [9.617, 6.172, 11.295], [5.125, 0.243, 11.771], [1.891, 1.73, 6.092], [5.171, 9.845, 7.378], [1.741, 2.328, 10.634], [8.015, 0.734, 6.908], [0.844, 2.901, 6.596], [7.388, 9.11, 13.952], [9.223, 9.119, 5.742], [2.683, 10.059, 7.524], [0.941, 3.118, 8.21], [10.253, 8.076, 9.085], [7.626, 8.724, 9.286], [2.395, 0.167, 6.037], [1.945, 6.399, 11.995], [7.472, 10.045, 12.65], [8.362, 2.306, 6.729], [9.153, 9.065, 9.748], [4.749, 7.971, 5.32], [0.517, 7.113, 5.858], [4.431, 6.442, 5.705], [9.43, 6.658, 8.771], [0.293, 8.938, 7.857], [9.758, 2.975, 10.346], [5.069, 9.499, 5.779], [1.853, 0.564, 16.06], [5.807, 1.865, 19.322], [8.278, 0.267, 17.312], [3.217, 9.003, 21.741], [4.335, 7.254, 22.03], [5.7, 0.251, 23.502], [1.785, 0.542, 19.003], [3.216, 5.508, 21.741], [4.332, 0.253, 22.027], [1.848, 7.196, 19.656], [9.469, 1.903, 18.052], [6.998, 8.997, 23.13], [3.217, 2.005, 21.739], [9.822, 7.249, 19.674], [8.468, 5.5, 21.741], [5.744, 1.997, 21.543], [8.142, 0.247, 23.552], [7.568, 5.014, 13.698], [8.338, 7.425, 18.147], [1.75, 9.001, 23.134], [0.784, 5.454, 19.386], [2.893, 3.755, 23.553], [2.368, 5.57, 14.954], [4.584, 3.717, 19.834], [8.142, 3.746, 23.551], [4.332, 3.756, 22.027], [8.147, 7.249, 23.558], [6.995, 1.996, 23.128], [3.092, 0.044, 17.589], [4.352, 7.479, 16.126], [1.972, 8.815, 17.769], [1.747, 2.003, 23.129], [3.353, 7.283, 18.245], [0.451, 3.754, 23.503], [8.469, 8.997, 21.741], [0.566, 9.01, 19.302], [9.094, 1.275, 15.593], [9.586, 7.249, 22.033], [9.582, 3.748, 22.028], [0.498, 8.992, 21.55], [6.997, 5.498, 23.13], [9.557, 9.169, 17.853], [5.906, 9.151, 19.506], [2.899, 7.256, 23.56], [0.441, 1.944, 19.479], [7.069, 7.435, 19.671], [3.717, 2.16, 14.714], [4.607, 0.254, 19.947], [5.746, 8.995, 21.546], [5.705, 7.249, 23.504], [3.494, 3.904, 18.027], [2.117, 3.307, 16.574], [5.701, 3.752, 23.502], [1.747, 5.504, 23.133], [9.993, 0.182, 19.998], [0.494, 1.997, 21.545], [4.635, 5.614, 18.112], [8.621, 3.831, 18.107], [5.745, 5.499, 21.545], [1.812, 3.615, 19.286], [0.495, 5.498, 21.548], [9.809, 3.828, 19.869], [6.726, 2.304, 14.568], [2.893, 0.255, 23.552], [8.466, 1.996, 21.738], [6.941, 8.982, 17.631], [0.456, 7.248, 23.508], [0.451, 0.253, 23.503], [7.158, 0.302, 19.309], [6.035, 5.461, 19.494], [4.566, 7.328, 19.92], [9.583, 0.248, 22.028], [4.754, 0.023, 15.999], [5.351, 2.111, 15.829], [7.552, 7.034, 16.174], [4.169, 1.867, 17.882], [0.302, 3.396, 14.975], [-0.295, 6.06, 15.056], [2.15, 5.624, 17.655], [5.887, 8.478, 14.189], [3.988, 6.372, 14.287], [1.066, 4.992, 15.946], [6.72, 1.683, 17.263], [8.64, 2.773, 14.711], [8.396, 6.27, 14.698], [4.971, 3.76, 16.417], [-0.334, 5.241, 17.697], [7.597, 5.556, 18.236], [4.494, 9.061, 18.017], [6.083, 5.036, 12.5], [1.431, 1.681, 13.237], [1.881, 2.067, 15.022], [5.612, 8.808, 16.083], [7.632, 1.482, 11.041], [8.402, 4.075, 16.055], [7.525, 9.824, 15.419]]}, "run_times": ["melt and quench of 2 cells with the learned potential PET-MAD, 64 runs (168 atoms): 2,368 to 6,025 s each on 4 vCPUs (AMD EPYC, Intel Xeon).", "r²SCAN relaxation, 128 runs (168 atoms): 86 to 1,017 s each on 16 vCPUs (AMD EPYC, Intel Xeon).", "HSE06 single point, 4 runs (168 atoms): 381 to 480 s each on 16 vCPUs (AMD EPYC)."]}